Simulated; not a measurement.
{"formula": "La2MgTiO6", "space_group": "P2_1/c", "property": "the electronic and static permittivities, Born charges and optical vibrations at Γ", "method": {"name": "the dielectric response, starting from the crystal as relaxed in PBE0", "program": "our DFT code", "run_in": "PBE0", "by_quantity": ["birefringence: PBE0, of the electrons alone, at long wavelengths; in size", "refractive index: PBE0, of the electrons alone, at long wavelengths"], "in_general": "Perturbation theory gives the electronic permittivity and, except in most magnets, the Born charges. Where it can't take the ground state's functional, another stands in. Harmonic vibrations give the ions' part. Against measurements, r²SCAN's electronic permittivity was typically 5% off (HSE06's 2%), at worst 31% high or 66% low, and the top frequency 3%. Across 120 crystals, r²SCAN's static permittivity was typically 4% off below 20, and 21% above. Our DFT code gives the electrons' response and force constants. A repeat uses VASP. Our own scripts take slopes where runs give only forces or Berry phases, impose symmetry and sum rules, find the modes, and apply Gonze and Lee's formulas.", "caveats": ["Our DFT code calculated the response to a field and the vibrations at Γ by perturbation theory in PBE0, for the relaxed crystal. The force constants come from a coarser k-mesh than usual, and are corrected by the change that r²SCAN shows between the two. The field's k-mesh was a little too coarse. So the response is corrected by two thirds of the change that r²SCAN shows from that mesh to a converged one, since HSE06's electronic permittivity changed by about that share in our tests."]}, "structure": {"cell": {"a": 5.54, "b": 5.588, "c": 9.6, "beta": 125.16}, "sites": [["La", "4e", 0.2571, 0.0354, 0.7495], ["Mg", "2a", 0, 0, 0], ["Ti", "2d", 0.5, 0, 0.5], ["O", "4e", 0.1788, 0.0193, 0.2579], ["O", "4e", 0.2637, 0.7064, 0.0411], ["O", "4e", 0.3373, 0.2209, 0.0432]], "relaxed_in": "PBE0", "starting_structure": "a measured one from the Crystallography Open Database"}, "values": {"electronic_permittivity": 4.45, "static_permittivity": 30.3, "refractive_index": 2.108, "birefringence": 0.031, "lowest_optical_vibration_at_Γ_in_cm⁻¹": 88, "highest_vibration_at_Γ_without_the_longitudinal_shift_in_cm⁻¹": 722, "highest_vibration_at_Γ_with_the_longitudinal_shift_in_cm⁻¹": 722}, "notes_on_the_results": {"notes": ["Our DFT code calculated the response to a field and the vibrations at Γ by perturbation theory in PBE0, for the relaxed crystal. The force constants come from a coarser k-mesh than usual, and are corrected by the change that r²SCAN shows between the two. The field's k-mesh was a little too coarse. So the response is corrected by two thirds of the change that r²SCAN shows from that mesh to a converged one, since HSE06's electronic permittivity changed by about that share in our tests. Uncorrected, its mean is 4.40.", "Electronic permittivity ε∞, with the ions held: 4.43 along b, and from 4.39 to 4.52 in the plane of a and c, with a mean of 4.45. Well below the gap and above the vibrations, the mean gives a refractive index of 2.108, and the birefringence is 0.031.", "Born charges in e, as means over directions: La +4.20, Mg +2.41, Ti +5.05, O1 −2.65 (principal values −3.37, −2.56 and −2.03), O2 −2.63 (principal values −3.28, −2.35 and −2.26), O3 −2.65 (principal values −3.46, −2.35 and −2.13).", "Static permittivity, with the ions free and the cell held: 31.0 along b, and from 29.0 to 31.0 in the plane of a and c, with a mean of 30.3. Of the 25.9 that the ions add to the mean, 5.85 comes from the vibration at 164 cm⁻¹ (kinetic energy 49% O, 35% La and 12% Ti), 5.38 from that at 160 cm⁻¹ (57% O and 30% La) and 5.16 from that at 171 cm⁻¹ (52% O, 32% La and 11% Ti). The lowest vibration that adds 0.1 or more is at 101 cm⁻¹ (88% La), and adds 0.30. The polar vibrations' mean frequency, weighted by what each adds and taken over inverse squares, is 189 cm⁻¹.", "Optical vibrations at Γ, without the longitudinal shift, run from 88 to 722 cm⁻¹, and number 57. The lowest one's kinetic energy is 94% La, and the highest one's 100% O. With the field that a long polar wave brings, the polar vibrations reach 693 cm⁻¹ at most, so the highest frequency is still the 722 of one that isn't polar."]}, "run_times": {"this_calculation": ["Our DFT code, PBE0 DFPT Γ-point phonons with their ground state (20 atoms, 18 k-points): 20 min on 16 vCPUs (AMD EPYC).", "Our DFT code, r²SCAN DFPT Γ-point phonons with their ground state, 2 runs (20 atoms): 4.3 min (18 k-points) and 4.6 min (36 k-points) on 16 vCPUs.", "Our DFT code, PBE0 single point (20 atoms, 12 k-points): 39 s on 16 vCPUs (AMD EPYC).", "Our DFT code, PBE0 DFPT permittivity and Born charges with their ground state (20 atoms, 12 k-points): 3.3 min on 16 vCPUs (AMD EPYC).", "Our DFT code, r²SCAN DFPT permittivity and Born charges with their ground state, 2 runs (20 atoms): 38 s (12 k-points) and 99 s (36 k-points, 144-point k-mesh for the field's response in a reduced basis) on 16 vCPUs (AMD EPYC).", "Together these used 9.4 vCPU-hours."]}}